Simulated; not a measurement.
{"formula": "OsO2F3", "space_group": "Pc", "property": "electric field gradients and quadrupole couplings", "method": {"name": "r²SCAN+rVV10", "program": "dft", "known_error": "These runs use's own PAW data, which differ from the ground state's."}, "notes": ["The gradients are for atoms at rest. Vzz is the tensor's principal value of largest size. A coupling is the size of eQVzz/h, for the isotope's tabulated quadrupole moment Q (Stone, IAEA, INDC(NDS)-0833, 2021). A site's number counts its element's sites in the structure's order.", "Spin–orbit coupling is left out, which can move the gradients at and beside Os. In our tests it moved some heavy elements' by next to nothing, and Bi's in Bi₂Se₃ by over half."], "caution": "The crystal's structure or ground state is in some doubt; see the notes after the results.", "structure": {"cell": {"a": 5.317, "b": 4.922, "c": 11.917, "beta": 99.42}, "sites": [["Os", "2a", 0, 0.0072, 0], ["Os", "2a", 0.3797, 0.4727, 0.7201], ["O", "2a", 0.4343, 0.3591, 0.3444], ["O", "2a", 0.516, 0.1682, 0.7511], ["O", "2a", 0.5797, 0.3777, 0.1429], ["O", "2a", 0.7659, 0.1248, 0.5572], ["F", "2a", 0.0482, 0.3608, 0.733], ["F", "2a", 0.1318, 0.1994, 0.1479], ["F", "2a", 0.2199, 0.3177, 0.5517], ["F", "2a", 0.3094, 0.1308, 0.9648], ["F", "2a", 0.8462, 0.3283, 0.9403], ["F", "2a", 0.9332, 0.1431, 0.3546]], "relaxed_in": "r²SCAN+rVV10", "starting_structure": "a measured one from the Crystallography Open Database"}, "values": {"sites": {"Os1": {"Vzz_1e21_V_per_m2": 12.0, "asymmetry": 0.75, "Vzz_axis": "at 13° to its shortest bond (to O)", "isotope": "189Os", "quadrupole_coupling_size_MHz": 250, "highest_NQR_line_MHz": 136}, "Os2": {"Vzz_1e21_V_per_m2": -40.0, "asymmetry": 0.38, "Vzz_axis": "towards a neighbouring O", "isotope": "189Os", "quadrupole_coupling_size_MHz": 832, "highest_NQR_line_MHz": 426}, "O1": {"Vzz_1e21_V_per_m2": -4.06, "asymmetry": 0.38, "isotope": "17O", "quadrupole_coupling_size_MHz": 2.52, "highest_NQR_line_MHz": 0.735}, "O2": {"Vzz_1e21_V_per_m2": -4.3, "asymmetry": 0.28, "isotope": "17O", "quadrupole_coupling_size_MHz": 2.66, "highest_NQR_line_MHz": 0.787}, "O3": {"Vzz_1e21_V_per_m2": 4.73, "asymmetry": 0.31, "isotope": "17O", "quadrupole_coupling_size_MHz": 2.93, "highest_NQR_line_MHz": 0.862}, "O4": {"Vzz_1e21_V_per_m2": -9.09, "asymmetry": 0.03, "isotope": "17O", "quadrupole_coupling_size_MHz": 5.63, "highest_NQR_line_MHz": 1.69}, "F1": {"Vzz_1e21_V_per_m2": 14.7, "asymmetry": 0.07}, "F2": {"Vzz_1e21_V_per_m2": 17.7, "asymmetry": 0.4}, "F3": {"Vzz_1e21_V_per_m2": 16.5, "asymmetry": 0.31}, "F4": {"Vzz_1e21_V_per_m2": 7.07, "asymmetry": 0.3}, "F5": {"Vzz_1e21_V_per_m2": 18.1, "asymmetry": 0.65}, "F6": {"Vzz_1e21_V_per_m2": 18.6, "asymmetry": 0.66}}}, "ground_state": {"method": "r²SCAN+rVV10", "program": "dft", "energy_above_hull_meV_per_atom": 22, "magnetic_order": "none"}, "notes_on_the_results": {"notes": ["By Löwdin's projections in the DFT code, Os1's d orbitals hold 5.43 electrons, and dxy + dx²−y² − (dxz + dyz)/2 − dz² is +0.81, with z along the axis of Vzz; Os2's d orbitals hold 5.32 electrons, and dxy + dx²−y² − (dxz + dyz)/2 − dz² is +0.03, with z along the axis of Vzz. These counts move charge from anions to cations, so they compare only between sites with like neighbours, and to about 0.03 electron. A positive imbalance makes Vzz more positive, but uneven p orbitals, which aren't counted, often outweigh it.", "We haven't compared a gradient at Os1 and Os2 with measurement, so the known error doesn't cover it.", "The remaining notes are on the crystal's structure and ground state.", "Its volume ends 5% smaller than in the measured structure from which it began. The calculation leaves out thermal and zero-point expansion.", "At its size, the gap in r²SCAN+rVV10 is typically 20 to 40% too narrow, by our tests, and can be under half the real one."]}, "run_times": {"this_property": ["r²SCAN+rVV10 single point with electric field gradients (24 atoms, 120 k-points): 49 s on 4 vCPUs (Intel Xeon).", "r²SCAN+rVV10 single point (24 atoms, 120 k-points): 28 s on 16 vCPUs (AMD EPYC).", "Together these used 11 vCPU-minutes."]}}